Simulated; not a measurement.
{"formula": "LiGeNbO5", "space_group": "Pnma", "property": "lattice thermal conductivity", "of": {"temperature_K": 300}, "method": {"name": "the phonons' Boltzmann equation with three-phonon, four-phonon and isotope scattering, and wave-like tunnelling between branches, on forces from r²SCAN", "program": "The DFT code, phono3py 4.13 and FourPhonon 1.3, with our own scripts for the force constants", "known_error": "In our tests near 300 K, some in PBEsol, crystals that were too anharmonic for this method or had imaginary modes came out at 0.3 to 4 times the measured value."}, "notes": ["An element's sites are numbered in the order in which the structure lists them.", "Wavevectors q are in the reciprocal axes of the conventional cell.", "The remaining notes are on the crystal's structure and ground state.", "In a wide-gap oxide of Ti, V, Nb, Ta, Mo or W, the gap in r²SCAN is typically 0 to 15% below the measured edge of absorption, by our tests."], "caution": "Some of these results are doubtful; see the notes after them.", "structure": {"cell": {"a": 7.77, "b": 6.713, "c": 7.519}, "sites": [["Li", "4a", 0, 0, 0], ["Ge", "4c", 0.1304, 0.25, 0.3671], ["Nb", "4c", 0.3381, 0.25, 0.7729], ["O", "4c", 0.1148, 0.25, 0.8369], ["O", "4c", 0.3152, 0.25, 0.4997], ["O", "4c", 0.444, 0.25, 0.0008], ["O", "8d", 0.1245, 0.0399, 0.232]], "relaxed_in": "r²SCAN", "starting_structure": "a measured one from the Crystallography Open Database"}, "values": {"conductivity_W_per_m_K": null}, "ground_state": {"method": "r²SCAN", "program": "dft", "energy_above_hull_meV_per_atom": 5, "magnetic_order": "none"}, "notes_on_the_results": {"notes": ["The conductivity isn't settled, since the calculation gives its phonons a mean width of 14.6% of their frequencies, which is too wide for the method, whose limit is 8%. That width may be the method's error, since the crystal has stiff bonds, with phonons up to 975 cm⁻¹, and where such bonds swing, as in a molecular ion, this method can overstate four-phonon scattering. Without four-phonon scattering, whose calculated rates are unsure once they are so high, the mean width would be 5.7%. The fitted force constants give no imaginary phonon.", "The solution itself came to 1.44 W/(m K), as a mean over directions. That and the figures below may be far off, and count as no values. In our tests, crystals that were too anharmonic mostly came out at 0.4 to 0.9 times their measured conductivities, but CuI at 4 times. The force constants were fitted to the forces in 46 randomly displaced supercells, with Born charges found by perturbation theory with r²SCAN.", "By direction, the solution came to 1.36 W/(m K) along a, 1.65 along b and 1.30 along c.", "The heat capacity is 2.49 MJ/(m³ K). In displacements as large as classical thermal motion's, the cubic forces are 16% of the harmonic ones. The strongest bonds set that figure, which says little of a loosely held atom. Over all the modes, most of which carry little heat, the phonons' widths are on average 14.6% of their frequencies, and would be 5.7% without four-phonon scattering. Four-phonon collisions make 32% of the scattering of those that carry the heat.", "Half of the heat is carried by phonons below 67 cm⁻¹, and nine tenths below 403, in a spectrum that reaches 975 and whose widest gap runs from 541 to 690. Half is carried by free paths of over 3.7 nm, in modes that hold 0.82% of the heat capacity. Half is carried by phonons that are faster than 2.9 km/s, and half by those that live longer than 1.3 ps. These medians follow whichever modes still carry the heat, so more scattering can raise them.", "By frequency, in steps of 100 cm⁻¹ from zero, the shares of the heat are 61, 12, 7, 9, 5 and 2%, with 4% above 600. By branch, counted from the lowest at each wavevector, the first 6 carry 17, 22, 17, 2, 2 and 1%, and the other 90 together 38%.", "These are the 8 modes with the largest shares of the heat on this mesh of 175 wavevectors, each with its number of equivalent wavevectors, its frequency, speed and lifetime, and their joint share: branch 3 at q = (0, 0, 1/5), ×2, 49 cm⁻¹, 5.1 km/s, 5.5 ps, 4.8%; branch 3 at q = (0, 1/7, 0), ×2, 53 cm⁻¹, 7.0 km/s, 3.6 ps, 4.3%; branch 2 at q = (1/5, 0, 0), ×2, 31 cm⁻¹, 3.6 km/s, 8.8 ps, 3.7%; branch 2 at q = (0, 0, 1/5), ×2, 33 cm⁻¹, 3.5 km/s, 8.8 ps, 3.7%; branch 3 at q = (1/5, 1/7, 0), ×4, 67 cm⁻¹, 5.6 km/s, 2.2 ps, 3.7%; branch 1 at q = (1/5, 0, 1/5), ×4, 38 cm⁻¹, 3.0 km/s, 6.6 ps, 3.3%; branch 3 at q = (1/5, 0, 0), ×2, 51 cm⁻¹, 5.5 km/s, 3.4 ps, 3.2%; branch 2 at q = (1/5, 1/7, 0), ×4, 42 cm⁻¹, 3.7 km/s, 4.5 ps, 3.2%. The modes nearest Γ also stand for the longer waves that the mesh misses, so their shares, and those of the lowest frequencies, depend on the mesh. The four-phonon rates are sampled at random, so the lifetime and share of a mode that is scattered mostly that way can be far off.", "It would be 39% higher without four-phonon scattering, the same with one isotope of each element, and the same by relaxation times. Tunnelling between modes gives 49% of it, or 0.71 W/(m K), which is left out of the shares of the heat above. Our own correction for the longest sound waves, which phono3py's mesh samples poorly, gives 8% of the conductivity. In grains of 100 nm, whose walls scatter every phonon, it is 1.36 W/(m K), or 94% as much. That includes 0.71 W/(m K) of tunnelling, which was calculated again with the walls' scattering added to the modes' widths. Of the heat in those grains, tunnelling aside, half is carried below 71 cm⁻¹ and nine tenths below 422, and the lowest three branches carry 52%. With tunnelling, the conductivity within such a grain is 1.28 W/(m K) along a, 1.58 along b and 1.22 along c. Tunnelling isn't calculated again for the mean values without four-phonon scattering and with one isotope of each element, but is held at 0.71 W/(m K).", "By the fitted force constants, the lowest optical mode at Γ is 56 cm⁻¹, with 54% of its kinetic energy on O (21% on O4 and 16% on O1), 24% on Nb and 16% on Li; and the lowest mode of the waves that double the cell, at q = (1/2, 0, 0), is 54 cm⁻¹, moving the atoms mostly along b, with 34% of its kinetic energy on O (15% on O4), 32% on Ge and 31% on Nb. A mode can be low because its atoms are heavy, so these shares needn't show which atom is held most loosely.", "At 300 K its phonons are strongly damped. Heat then also shifts their frequencies, which is left out, and can change the value by a third or more. The widths and the four-phonon share may be too high, and the conductivity too low, since the crystal has stiff bonds, with phonons up to 975 cm⁻¹, and where such bonds swing, as in a molecular ion, this method can overstate four-phonon scattering.", "A separate calculation of its harmonic spectrum, by frozen waves, found no imaginary mode at its own wavevectors."]}, "run_times": {"this_property": ["Drawing of randomly displaced supercells: 4 s on 4 vCPUs (AMD EPYC).", "r²SCAN single point, 50 runs: from 9 s (96 atoms, 4 k-points) to 44 s (160 atoms, 2×2×2 k-mesh) on 16 vCPUs, summing to 14 min.", "r²SCAN DFPT permittivity and Born charges with their ground state (32 atoms, 36 k-points, further k-points of its own for the field's response): 28 s on 16 vCPUs (AMD EPYC).", "phono3py and FourPhonon, phonon Boltzmann transport with three-phonon scattering and randomly sampled four-phonon processes, after a fit of force constants to given forces (32 atoms, 175 three-phonon q-points): 6.0 min on 16 vCPUs (AMD EPYC).", "Together these used 5.5 vCPU-hours."]}}